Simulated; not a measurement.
{"formula": "PdF4", "space_group": "Cmce", "property": "plasma frequency and Fermi velocity", "method": {"name": "r²SCAN+rVV10", "program": "The DFT code and BoltzTraP2 26.3.1", "known_error": "In our tests on 28 metals, its plasma frequencies missed the measured ones by 13% in the median and were mostly too high, most of all in the magnets Fe and FeSn, at 1.7 and 2.6 times the measured."}, "notes": ["The sums over the Fermi surface are at 300 K, without spin–orbit coupling. The plasma frequency is Drude's, unscreened. All electrons are taken to have one mean free path λ, which isn't calculated. Correlations that make electrons heavier are left out."], "caution": "Some of these results are doubtful; see the notes after them.", "values": {"plasma_frequency_eV": 0.94, "rms_fermi_velocity_1e5_m_per_s": 0.96, "resistivity_times_mean_free_path_1e-16_ohm_m2": 61.8, "lowest_plasma_frequency_eV": 0.43, "highest_plasma_frequency_eV": 1.19, "resistivity_times_mean_free_path_along_best_axis_1e-16_ohm_m2": 38.1, "resistivity_times_mean_free_path_along_worst_axis_1e-16_ohm_m2": 237}, "structure": {"cell": {"a": 5.391, "b": 9.394, "c": 4.593}, "sites": [["Pd", "4a", 0, 0, 0], ["F", "8e", 0.25, 0.0894, 0.25], ["F", "8f", 0, 0.1579, 0.7482]], "relaxed_in": "r²SCAN+rVV10", "starting_structure": "a calculated one from the Alexandria database"}, "ground_state": {"method": "r²SCAN+rVV10", "program": "dft", "energy_above_hull_meV_per_atom": 77, "magnetic_order": "none"}, "notes_on_the_results": {"notes": ["The plasma frequency is 1.19 eV along a, 1.01 along c and 0.43 along b, with a root mean square of 0.94. On their own k-mesh, these sums have 0.42 states per eV and atom at the Fermi level.", "The resistivity times λ is 38.1 × 10⁻¹⁶ Ω m² along a, 55.3 along c and 237 along b, with a harmonic mean of 61.8.", "A check of the slopes at some points suggests that the interpolation makes the plasma frequency about 4% too low.", "The remaining notes are on the crystal's structure and ground state.", "The crystal's relaxation began in space group P2_1/c with 10 atoms in the primitive cell, and ended within 0.03 Å of the higher symmetry of space group Cmce.", "The crystal lies 77 meV per atom above another structure of this formula, one from the Materials Project in space group I4_1md.", "In our runs, under 1% of the halogen-rich crystals that began from a measured structure were metals without moments. So the real crystal may distort, split its valences or take moments, and have a gap, though HSE06 seldom opened one in such a metal's own structure."]}, "run_times": {"this_property": ["r²SCAN+rVV10 single point with band energies, 15 runs (10 atoms, 360 k-points): from 5 s (bands at 186 k-points) to 43 s (bands at 1,698 k-points) on 16 vCPUs, summing to 5.1 min.", "BoltzTraP2, band interpolation and Boltzmann transport, 3 runs (10 atoms, 5 bands): from 4 s (490 irreducible k-points) to 8 s (1,313 irreducible k-points) on 4 vCPUs (AMD EPYC), summing to 17 s.", "BoltzTraP2, band interpolation and Boltzmann transport, 2 runs (10 atoms, 5 bands): 29 s (3,575 irreducible k-points) and 4.2 min (10,185 irreducible k-points) on 32 vCPUs (AMD EPYC).", "Together these used 3.9 vCPU-hours."]}}